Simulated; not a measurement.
{"formula": "CsPbInBr6", "space_group": "P312", "property": "band gap", "method": {"name": "HSE06, without phonons or spin–orbit coupling, but for the values that name the coupling", "program": "dft", "known_error": "In our tests on 31 oxides and halides of Zn, Cd, Ga, In, Ge, Sn or Sb, HSE06's gap was nearly always narrower than the measured one, by 0.55 eV on average."}, "notes": ["HSE06's band edges were sought on its k-mesh, at points where the ground state's bands lie at or near their edges, and where its own levels pointed to a narrower gap. So a place that symmetry doesn't fix is usually taken from those bands, and is only rough.", "The change that spin–orbit coupling makes to the gap is from HSE06 made self-consistent with it.", "In our tests on five halides of Tl or Pb, HSE06's gap with the coupling was 0.4 to 1.0 eV narrower than the measured one.", "Coordinates of k are in the reciprocal axes of the conventional cell."], "structure": {"cell": {"a": 7.465, "c": 7.647}, "sites": [["Cs", "1a", 0, 0, 0], ["Pb", "1d", "1/3", "2/3", 0.5], ["In", "1f", "2/3", "1/3", 0.5], ["Br", "6l", 0.3869, 0.0333, 0.7093]], "relaxed_in": "r²SCAN+rVV10", "starting_structure": "a calculated one from the Alexandria database"}, "values": {"band_gap_eV": 3.53, "gap_type": "indirect", "valence_top_at": "near k = (0.33, 0.33, 0.33)", "conduction_bottom_at": "Γ", "least_direct_gap_eV": 3.77, "least_direct_gap_at": "near k = (0.13, 0.07, 0)", "band_gap_with_spin_orbit_eV": 3.43, "least_direct_gap_with_spin_orbit_eV": 3.68}, "ground_state": {"method": "r²SCAN+rVV10", "program": "dft", "energy_above_hull_meV_per_atom": 66, "band_gap_eV": 2.96, "band_gap_with_spin_orbit_eV": 2.87, "magnetic_order": "none"}, "run_times": {"this_property": ["HSE06 single point with band energies, 2 runs (9 atoms): 20 s (3×3×3 k-mesh, bands at 5 k-points) and 20 s (12 k-points, bands at 2 k-points) on 16 vCPUs (Intel Xeon).", "HSE06+SOC single point with band energies (9 atoms, 12 k-points, bands at 2 k-points): 1.8 min on 16 vCPUs (Intel Xeon).", "Together these used 39 vCPU-minutes."]}}